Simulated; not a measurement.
{"formula": "PuS2", "space_group": "P4/nmm", "property": "altermagnetism and spin splitting", "method": {"name": "r²SCAN", "program": "dft", "known_error": "Its classing of a given order agreed with a second analysis for all 137 antiferromagnets in our tests, so it is as sure as the calculated order and structure."}, "notes": ["The values leave out spin–orbit coupling.", "The remaining notes are on the crystal's structure and ground state.", "A real form can lie above another if it is made at high pressure or temperature. DFT can also misrank two forms, as r²SCAN puts rutile above anatase, and hcp Co above bcc.", "A partly filled 5f shell has several states in r²SCAN, and a calculation can end in one that is up to 0.1 eV per atom above the lowest, with another gap and another ranking of the magnetic orders.", "The moments on plutonium are the spins alone, without the orbital moment, which opposes the spin and is usually as large or larger. The real moments on plutonium, and their order, may be quite different, or they may vanish. With five 5f electrons plutonium's real moment is about 1 μB at most, and with six it is zero, so a larger spin here doesn't mean a larger real moment.", "r²SCAN puts the filled 5f levels of plutonium too high and the empty ones too low, which can close a gap.", "r²SCAN can give a metal moments that are too large, or that the real one lacks, and can choose the wrong order."], "caution": "The crystal's structure or ground state is in some doubt; see the notes after the results.", "structure": {"origin_choice": 2, "cell": {"a": 3.966, "c": 7.858}, "sites": [["Pu", "2c", 0.25, 0.25, 0.2698], ["S", "2a", 0.75, 0.25, 0], ["S", "2c", 0.25, 0.25, 0.6396]], "relaxed_in": "r²SCAN", "starting_structure": "a calculated one from the Materials Project"}, "values": {"is_altermagnet": false, "largest_spin_moment_within_a_sphere_μB": 4.67}, "ground_state": {"method": "r²SCAN", "program": "dft", "energy_above_hull_meV_per_atom": 66, "magnetic_order": "antiferromagnetic", "kind_of_order_is_decided_in_this_method": false}, "notes_on_the_results": {"notes": ["In the calculated order, spins are parallel out to 3.97 Å, and opposed in all of the Pu–Pu pairs at 4.58 Å and in none at 5.08 Å. The real crystal's pattern can be another.", "It isn't an altermagnet, since a translation takes one spin's atoms to the other's, which makes the two spins' bands the same at every k-point. None of the orders that were searched is one.", "The remaining notes are on the crystal's structure and ground state.", "Another structure of this formula, one from Alexandria in space group Pbcm, lies 53 meV per atom below the crystal.", "The magnetic order is undecided, since the lowest states are too close to rank with confidence."]}}